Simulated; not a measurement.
{"formula": "Co8RhS8", "space_group": "Fm-3m", "property": "dilute substitutional solute", "of": {"solute": "Cu"}, "method": {"name": "r²SCAN supercell, relaxed in a fixed cell and corrected for its strain", "program": "dft", "known_error": "In pure non-magnetic metals, plain r²SCAN missed 22 measured heats of solution by 0.13 eV on average and up to 0.5, 32 changes of volume by 0.6 Å³ and up to 3.8, with transition metals' the worst, and 18 bindings with a vacancy by 0.07 eV and up to 0.2, and all three heats at saturation were 0.3 to 0.7 eV too high; no compound was checked; no magnet was checked in this functional."}, "notes": ["One atom of Cu took the place of one of Co or Rh or S in an antiferromagnetic supercell of 68 atoms that repeats every 9.8 Å, and the atoms were relaxed in the fixed cell. Each of five unlike sites was calculated.", "An element's sites are numbered in the order in which the structure lists them.", "The remaining notes are on the crystal's structure and ground state.", "r²SCAN puts the magnetic metals Cr, Fe and Co too low in energy beside many of their compounds, so this crystal's energy above the hull may be too high."], "caution": "The crystal's structure or ground state is in some doubt; see the notes after the results.", "values": {"replaces": "Co", "heat_of_solution_from_its_element_eV": 0.48, "chemical_potential_of_the_replaced_atom_for_that_heat_from_its_element_eV": 0.0, "heat_of_solution_at_saturation_eV": 0.48, "change_of_volume_Å3_per_solute_atom": 3.9}, "structure": {"cell": {"a": 9.83}, "sites": [["Co", "32f", 0.3739, 0.3739, 0.3739], ["Rh", "4a", 0, 0, 0], ["S", "8c", 0.25, 0.25, 0.25], ["S", "24e", 0.2438, 0, 0]], "relaxed_in": "r²SCAN", "starting_structure": "a calculated one from the Materials Project"}, "ground_state": {"method": "r²SCAN", "program": "dft", "energy_above_hull_meV_per_atom": 12, "magnetic_order": "antiferromagnetic", "kind_of_order_is_decided_in_this_method": false}, "notes_on_the_results": {"notes": ["Its heat of solution on Co is 0.48 eV, counted from fcc Cu (space group Fm-3m). That is for the growth of the host that favours the solute most, with a chemical potential, counted from the element at 0 K, of 0.00 eV for Co, in equilibrium with elemental Co. The heat would be 1.61 eV on Rh, 3.29 eV on S2, 3.40 eV on S2 and 3.52 eV on S1, in the growth that favours each. None of the compounds of Cu that were calculated would form first in that growth, so the heat at saturation is the same. The higher the heat at saturation, the less dissolves.", "With the Cu on Co, relaxing moves the nearest atoms: 4 S by 0.11 Å outwards on average; 3 Co by 0.02 Å inwards. The Cu ends 0.12 Å off the site, and as nearest neighbours has 4 S at 2.17 to 2.30 Å and 3 Co at 2.53 Å. By the cell's stress and the host's bulk modulus, each atom of Cu would swell the crystal by 3.9 Å³, or 28% of a mean atom's volume. The Cu has next to no moment.", "On Rh the Cu would change the volume by +6.0 Å³, has next to no moment, and has 6 S at 2.43 Å. On S2 it would change the volume by +13.8 Å³, has a moment of 0.28 μB, and has 1 Rh at 2.32 Å and 4 Co at 2.36 Å. On S2 it would change the volume by +12.1 Å³, has next to no moment, and has 1 Rh at 2.35 Å and 4 Co at 2.36 Å.", "With the Cu on S1, a check fails. It changes the moments of atoms over 5.4 Å away by up to 0.9 μB, so the supercell has left the crystal's magnetic state. That bears only on a much dearer site's figure.", "No site between the atoms was calculated. Each cell was relaxed again after the Cu had been pushed 0.3 Å off its place, so that no symmetry could hold it. That gained no more than 0.02 eV. A lower form may still have been missed. Zero-point motion and the entropy of vibrations are left out.", "The remaining notes are on the crystal's structure and ground state.", "The magnetic order is undecided, since the lowest states are too close to rank with confidence. DFT often gives a metal weak moments that the real one lacks, so this one's may not be real."]}, "run_times": {"this_property": ["Choice of a supercell: 2 s on 16 vCPUs (AMD EPYC).", "r²SCAN single point, 19 runs (spin-polarised): from 25 s (17 atoms, 600 k-points) to 15 min (68 atoms, 150 k-points) on 16 vCPUs, summing to 61 min.", "r²SCAN relaxation in a fixed cell, 15 runs (68 atoms, 3×3×3 k-mesh, spin-polarised): from 76 s (4 steps) to 7.7 min (6 steps) on 16 vCPUs, summing to 60 min.", "Together these used 32 vCPU-hours.", "Its runs, timed or not, include those on the perfect crystal, but not any shared ones behind its elements' energies and its competing phases."]}}